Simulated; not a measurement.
{"capacitor": "A film of polar (Pca2₁) Hf₀.₅Zr₀.₅O₂ (001), 4 cation planes thick, at the polar bulk's lattice, between Si-ended CoSi₂(001) electrodes", "model": "It's a periodic stack at 0 K, which starts as one domain with abrupt, coherent interfaces, though the search may move their outermost anions. One slab of the electrode joins the film's top to the next image's bottom, which shorts the capacitor. The cell's area is 26.4 Å², each plane has 2 of the film's cations, and the electrodes are strained onto it. The alloy is one ordered arrangement, with the same composition in every layer, so its gap can differ from a random alloy's. Unless a change is named, the film starts stoichiometric, with each face ending in half of a plane of O, one for each outermost cation. Polarisation is counted from the cubic fluorite's, with every O kept between its two planes of cations.", "method": "Plane-wave PAW DFT in VASP 6.6.1 at 520 eV, with 6 irreducible k-points, Gaussian smearing of 0.15 eV and no spin. For each face the learned potential PET-MAD proposed structures, from a basin-hopping search of the registry and the outermost atoms' places, at one orientation of the electrode. Where it found several low ones, they were ranked by three DFT steps each, in a film of 6 cation planes whose middle was held as in the bulk. The whole stack's atoms and its third cell vector were then relaxed in r²SCAN+rVV10, with PET-MAD proposing the steps. Every other method is a single point on that structure. A barrier is the distance from the Fermi level to the film's band edge, extrapolated to its outermost cations along the straight line of the electrostatic potential at its middle's atoms, whose slope is the field. In a polar (001) fluorite that line is fitted with a tail from each face, which falls to 31% a plane, so its field is the one that the middle would have without the faces' distortions. r²SCAN+rVV10's edges are those of a crystal that repeats the film's middle, on a Γ-centred mesh and without spin–orbit coupling. Each other method's edges are those, moved by its difference from r²SCAN+rVV10 in the bulk. r²SCAN+rVV10, PBEsol, LDA and RPBE, whose gaps are too small, are each self-consistent in the whole stack. The values with HSE06's edges keep r²SCAN+rVV10's potential and Fermi level in the stack. The polarisation is the Berry phase of the crystal that repeats the middle, and the displacement field adds the electrons' response to the film's field, by PBEsol's optical permittivity. A layer's offset is null where it lacks a fifth or more of the bulk's anions. A contact is a pair within 1.2 times the sum of its covalent radii, and isn't a bond where anions lie between two metals.", "known_errors": "These ideal interfaces miss our marks against measured ones, which are rough, oxidised and full of defects. Our 52 barriers with HSE06's edges are a mean of 0.6 eV (28%) off, counting three that we couldn't calculate as wholly wrong, and their changes between electrodes 0.47 eV (94%), with 71% of signs right. In GaN the Fermi level always came out too near the valence band, by up to 1.2 eV. In our own tests, HSE06 in the whole stack differed from its edges alone by a mean of 0.15 eV, and by up to 0.7 (25%). An electrode twice as thick moved two stacks' barriers by up to 0.07 eV (3%), and Quantum ESPRESSO matched VASP's PBEsol barriers to a mean of 0.01 eV (under 1%). The barriers' changes on switching also miss our mark. Eight are a mean of 0.7 eV (130%) from measured ones, which is worse than guessing no change. SrRuO₃'s screening length on BaTiO₃ is 2.1 and 3.4 times two measured ones. An electrode twice as thick moved two stacks' changes by 0.05 eV (14 and 10%). Faces of nearly the same energy can have very different barriers, and the search can miss a lower one. Between HfO₂, Hf₀.₅Zr₀.₅O₂ and ZrO₂ on one electrode, beyond the usual shift between those films, 30% of the barriers differed by over 0.25 eV (14% of their mean), and the worst by 2.5 eV, which can reverse the change on switching. So such a difference may come from the face that was found, and not from the film or electrode.", "numerical_checks": "The relaxation took 5 DFT points, and left a largest force of 0.015 eV/Å. A single point with spin ended with no moment over 0.05 µB.", "doubts": ["The electrode is strained by up to 5.1%.", "Some of these results are doubtful; see the notes after them."], "the_film's_bulk": {"lattice": "stress-free", "atoms_in_its_cell": 12, "that_cell's_r²SCAN+rVV10_edges_A": [5.245, 5.035, 5.057], "angles_deg": [90.0, 90.0, 90.0], "gaps_eV": {"r²SCAN+rVV10": 4.59, "PBEsol": 4.03, "LDA": 3.97, "RPBE": 4.14, "TASK": 5.33, "HSE06": 5.75}, "the_polar_phase's_r²SCAN+rVV10_polarisation_across_the_film_uC_per_cm2": 54.7, "its_PBEsol_optical_permittivity": 5.22}, "the_electrodes": {"crystal": "fluorite-type CoSi₂", "face": "Si-ended CoSi₂(001)", "r²SCAN+rVV10_bulk_a_b_c_A": [5.307, 5.307, 5.307], "principal_strains_to_fit_the_film_percent": [-1.2, -5.1], "atomic_planes": 7, "atoms_in_its_first_plane": {"Si": 4}}, "polarised_upwards": {"outcome": "It stays polar, with 99% of the bulk's polarisation across its middle.", "between_the_outermost_cation_planes_A": 7.59, "r²SCAN+rVV10_in_the_middle": {"upward_polarisation_of_its_structure_at_no_field_uC_per_cm2": 54.0, "strain_across_the_film_percent": -0.1}, "r²SCAN+rVV10_cation_planes_from_the_bottom": {"height_A": [0.0, 2.52, 5.03, 7.59], "cations'_offset_above_their_layer's_anions_A": [null, 0.29, 0.28, null], "that_offset_in_the_bulk_A": [0.29, 0.29, 0.29, 0.29], "states_at_the_Fermi_level_per_eV_and_cation": [0.052, 0.0062, 0.0051, 0.14], "cations'_mean_Bader_charge_e": [2.58, 2.67, 2.66, 2.3]}, "r²SCAN+rVV10_interfaces": {"bottom": {"outermost_cations_to_the_electrode's_first_plane_A": 2.85, "that_plane's_buckling_A": 0.09, "outermost_non-metals'_heights_beyond_those_cations_A": {"O": [1.21, 1.22]}, "contacts_from_the_film_to_the_electrode": [{"pair": "O–Si", "per_nm2": 7.6, "shortest_and_mean_A": [1.68, 1.68]}, {"pair": "Zr–Si", "per_nm2": 7.6, "shortest_and_mean_A": [3.14, 3.25]}, {"pair": "Hf–Si", "per_nm2": 11.4, "shortest_and_mean_A": [3.2, 3.31]}], "Bader_charge_of_the_electrode's_nearer_half_e_per_nm2": 4.17, "outermost_non-metals'_mean_Bader_charges_e": {"O": -1.5}, "search": "Of 192 structures relaxed on PET-MAD, no other was distinct and low enough to try in DFT."}, "top": {"outermost_cations_to_the_electrode's_first_plane_A": 2.31, "that_plane's_buckling_A": 0.07, "outermost_non-metals'_heights_beyond_those_cations_A": {"O": [0.62, 0.62]}, "contacts_from_the_film_to_the_electrode": [{"pair": "O–Si", "per_nm2": 7.6, "shortest_and_mean_A": [1.73, 1.73]}, {"pair": "Hf–Si", "per_nm2": 15.1, "shortest_and_mean_A": [2.82, 2.96]}, {"pair": "Zr–Si", "per_nm2": 15.1, "shortest_and_mean_A": [2.83, 2.93]}], "Bader_charge_of_the_electrode's_nearer_half_e_per_nm2": 1.6, "outermost_non-metals'_mean_Bader_charges_e": {"O": -1.49}, "search": "PET-MAD relaxed 192 structures, and DFT tried 3. In J/m² over the chosen one they had 0.00, 0.24, 0.01 in r²SCAN+rVV10, roughly, and 0.00, 0.15, 0.22 on PET-MAD."}}, "r²SCAN+rVV10_structure": {"formula": "O16Zr4Hf4Si16Co6", "cell_A": [[0.002, 5.035, 0.0], [-5.245, 0.0, 0.0], [-2.515, -0.057, 20.937]], "atoms_x_y_z_A": "Si -3.79 3.85 -5.60; Si -1.16 3.84 -5.59; Si -1.16 1.32 -5.55; Si -3.78 1.33 -5.54; Co -2.48 0.03 -4.14; Co -5.10 2.62 -4.13; Si -1.27 3.74 -2.89; Si -3.91 3.96 -2.88; Si -3.61 1.46 -2.81; Si -0.98 1.19 -2.80; O -1.38 3.69 -1.22; O -4.01 3.98 -1.21; Zr -2.79 2.63 -0.02; Hf -0.16 4.94 0.02; O -1.90 0.92 0.66; O -4.53 1.62 0.67; O -3.87 4.00 1.26; O -1.22 3.59 1.26; Hf -5.06 2.63 2.51; Zr -2.44 4.97 2.52; O -3.29 1.67 3.17; O -0.65 0.91 3.19; O -4.00 4.01 3.79; O -1.36 3.59 3.79; Zr -2.79 2.59 5.03; Hf -0.17 4.98 5.03; O -1.94 0.87 5.65; O -4.56 1.65 5.69; O -3.88 4.01 6.36; O -1.23 3.58 6.36; Hf -5.00 2.74 7.58; Zr -2.38 4.85 7.61; O -0.99 1.23 8.21; O -3.63 1.35 8.22; Si -3.70 3.78 9.87; Si -1.04 3.77 9.87; Si -1.04 1.25 9.94; Si -3.64 1.24 9.94; Co -2.36 2.51 11.19; Co -4.99 0.04 11.20; Si -1.05 3.79 12.61; Si -3.67 3.79 12.61; Si -3.67 1.27 12.65; Si -1.05 1.27 12.65; Co -2.36 0.01 14.00; Co -4.99 2.53 14.01"}}, "notes_on_the_results": {"doubts": ["The film is too thin to have a bulk-like middle, so no barrier or field is given, and its polarisation is rough."]}, "run_times": ["r²SCAN+rVV10 relaxation of the film's bulk crystal in VASP (12 atoms): 974 s on 32 vCPUs (AMD EPYC).", "r²SCAN+rVV10, PBEsol, LDA, RPBE, TASK band edges of the film's bulk crystal in VASP (12 atoms): 110 s on 32 vCPUs (AMD EPYC).", "HSE06 band edges of the film's bulk crystal in VASP (12 atoms): 2,856 s on 32 vCPUs (AMD EPYC).", "r²SCAN+rVV10 Berry phases and PBEsol optical permittivity of the film's bulk crystal in VASP (12 atoms): 1,084 s on 32 vCPUs (AMD EPYC).", "r²SCAN+rVV10 relaxation of an electrode's bulk crystal in VASP (12 atoms): 708 s on 16 vCPUs (AMD EPYC).", "search for an interface's structure with the learned potential PET-MAD, 2 runs (46 atoms): 319 to 328 s each on 32 vCPUs (AMD EPYC).", "first relaxation of a capacitor with the learned potential PET-MAD, 4 runs (46 to 58 atoms): 17 to 22 s each on 8 vCPUs (AMD EPYC).", "r²SCAN+rVV10 relaxation of a capacitor in VASP, with steps from PET-MAD, 4 runs (46 to 58 atoms): 521 to 1,212 s each on 32 vCPUs (AMD EPYC, Intel Xeon).", "r²SCAN+rVV10 single point of a capacitor in VASP, with Bader charges by critic2 (46 atoms): 210 s on 32 vCPUs (AMD EPYC).", "PBEsol, LDA, RPBE single points of a capacitor in VASP (46 atoms): 178 s on 32 vCPUs (AMD EPYC).", "PBEsol single point of a capacitor in VASP (46 atoms): 142 s on 32 vCPUs (AMD EPYC).", "r²SCAN+rVV10 single point of a capacitor with spin in VASP (46 atoms): 394 s on 32 vCPUs (AMD EPYC).", "TASK single point of a capacitor in VASP (46 atoms): 128 s on 32 vCPUs (AMD EPYC).", "r²SCAN+rVV10 band edges and Berry phase of a crystal that repeats the film's middle in VASP (12 atoms): 78 s on 32 vCPUs (AMD EPYC)."]}